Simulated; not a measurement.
{"formula": "CsNaTe", "space_group": "P4/nmm", "property": "point defect", "of": {"defect": "N on Te's site"}, "method": {"name": "HSE06 supercell at one k-point, with the atoms held where r²SCAN+rVV10 left them after a search in PBEsol, and corrected for its size", "program": "VASP 6.6.1, with our DFT code for the band gap and the permittivities, and pydefect 0.10.1 for the correction"}, "notes": ["Charges from +3 to −1 were calculated, in a supercell of 48 atoms whose images lie 13.6 Å apart. There, at one mean-value k-point, away from Γ, VASP relaxed 24 defect structures with PBEsol, and then, with r²SCAN+rVV10, the best at each charge that the defect held. A relaxation stops, often at its first step in the second functional, once it is predicted to gain under 4 meV more in the first or 8 meV in the second, and that gain is counted. One that runs out of steps may have up to 50 meV left. The size correction (after Kumagai and Oba) uses a static permittivity of 7.3 to 7.6 by axis.", "The remaining notes are on the crystal's structure and ground state.", "The gap in r²SCAN+rVV10 is typically 20 to 30% too narrow, by our tests.", "With spin–orbit coupling a gap in r²SCAN+rVV10 is usually too narrow, so it needn't be nearer the real one than the gap without."], "caution": "Some of these results are doubtful; see the notes after them.", "structure": {"origin_choice": 2, "cell": {"a": 5.278, "c": 8.508}, "sites": [["Cs", "2c", 0.25, 0.25, 0.3449], ["Na", "2a", 0.75, 0.25, 0], ["Te", "2c", 0.25, 0.25, 0.7998]], "relaxed_in": "r²SCAN+rVV10", "starting_structure": "a calculated one from the Materials Project"}, "values": {"host_band_gap_eV": 2.9, "stable_charges": [2, 1, 0, -1], "transition_levels": [{"charges": "+2/+1", "above_valence_band_eV": 0.63, "below_conduction_band_eV": 2.26}, {"charges": "+1/0", "above_valence_band_eV": 1.17, "below_conduction_band_eV": 1.72}, {"charges": "0/-1", "above_valence_band_eV": 2.6, "below_conduction_band_eV": 0.29}]}, "ground_state": {"method": "r²SCAN+rVV10", "program": "our DFT code", "energy_above_hull_meV_per_atom": 0, "magnetic_order": "none"}, "notes_on_the_results": {"notes": ["VASP then ran HSE06 on four of the defect's structures and on the perfect cell, with the atoms held. Those are the states that were stable in r²SCAN or might become so, and the hybrid hasn't tested any other charge. The valence-band top is the perfect cell's highest level, moved by r²SCAN's step from its k-point to the true top, and the gap of 2.9 eV is HSE06's by our DFT code. These values leave out spin–orbit coupling, which narrows the ground state's gap by 0.25 eV.", "As the Fermi level rises through the gap, the defect's charge goes from +2 to +1, then 0, then −1. (+2/+1) lies 0.63 eV above the valence-band top and 2.26 eV below the conduction-band bottom. (+1/0) lies 1.17 eV above the valence-band top and 1.72 eV below the conduction-band bottom. (0/−1) lies 2.60 eV above the valence-band top and 0.29 eV below the conduction-band bottom.", "Counting from the valence-band top, the study from r²SCAN+rVV10's energies, in the same gap, has (+2/+1) at 0.52 eV; (+1/0) at 1.03 eV; (0/−1) at 2.40 eV.", "At a charge of −1, it has 4 Na at 2.44 Å and 5 Cs at 3.04 to 4.06 Å, where Te had 4 Na at 3.14 Å and 5 Cs at 3.87 to 3.93 Å, and lies 0.3 Å off the site, and one Cs atom has moved 1.1 Å towards the defect's site. At a charge of 0, with one unpaired electron and 96% of the atoms' spin on one N, it has 4 Na at 2.44 Å and 1 Cs at 3.42 Å, where Te had 4 Na at 3.14 Å and 5 Cs at 3.87 to 3.93 Å (of which 5 Cs are now 4.37 to 5.07 Å away), and lies 1.1 Å off the site. At a charge of +1, with two unpaired electrons and 93% of the atoms' spin on one N, it has 4 Na at 2.52 Å and 1 Cs at 3.23 Å, where Te had 4 Na at 3.14 Å and 5 Cs at 3.87 to 3.93 Å (of which 5 Cs are now 4.76 to 5.61 Å away), and lies 1.5 Å off the site. At a charge of +2, with one unpaired electron and 86% of the atoms' spin on one N, it has 1 Te at 2.02 Å, 2 Na at 2.28 Å and 1 Cs at 3.27 Å, where Te had 4 Na at 3.14 Å and 5 Cs at 3.87 to 3.93 Å (of which 4 Cs are now 5.56 to 6.93 Å away and 2 Na are now 4.73 Å away), and lies 2.9 Å off the site.", "Each charge's spin was chosen at a k-point that splits degenerate levels, and in PBEsol unless another came close there, so a higher one may be the true one. At a charge of +2 it has moved so far that it is really an interstitial beside a vacancy. Only the nearest neighbours are listed, so longer bonds may be left out.", "HSE06 often makes so wide a gap too narrow, by a few tenths of an eV or, in the widest, by over 2 eV, so levels may lie further from one edge or both than is given, and one just inside the true gap may be missed.", "The remaining notes are on the crystal's structure and ground state.", "Learned potentials relaxed some other structures of this formula and put them higher, and DFT didn't calculate them, so one may still be lower."], "on_the_method": {"known_error": "Only two deep acceptors' levels were checked, which were 0.06 and 0.13 eV deeper than measured."}}, "run_times": {"this_property": ["Our DFT code, r²SCAN single point, 2 runs (6 atoms): 7 s (36 k-points) and 8 s (150 k-points) on 4 vCPUs (AMD EPYC).", "Our DFT code, r²SCAN single point with band energies, 2 runs (6 atoms, 36 k-points): 8 s (bands at 12 k-points) and 12 s (bands at 46 k-points) on 4 vCPUs (AMD EPYC).", "Our DFT code, HSE06 single point with band energies (6 atoms, 75 k-points, bands at 2 k-points): 43 s on 16 vCPUs (Intel Xeon).", "Our DFT code, r²SCAN single point with band energies (6 atoms, 72 k-points, bands at 4 k-points): 13 s on 4 vCPUs (Intel Xeon).", "Our DFT code, r²SCAN DFPT Γ-point phonons, permittivity and Born charges with their ground state (6 atoms, 64 k-points, further k-points of its own for the field's response): 15 s on 16 vCPUs (AMD EPYC).", "pydefect, finite-size charge corrections, 28 runs: 2 to 4 s each on 4 vCPUs, summing to 67 s.", "Its runs, timed or not, include those on the perfect crystal, and the semilocal search for the defect's structures."]}}